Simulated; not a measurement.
{"formula": "CoNi5Ga6", "space_group": "Immm", "property": "electric field gradients and quadrupole couplings", "method": {"name": "r²SCAN", "program": "our DFT code", "known_error": "In our tests on 74 crystals, none a known magnet or with a U, 83 quadrupole couplings lay typically 10% from the measured ones, but small ones can be far off, and in four salts with nearly degenerate d orbitals Fe's Mössbauer splittings were mostly 1.6 to 3 times too large."}, "notes": ["The gradients are for atoms at rest. Vzz is the tensor's principal value of largest size. A coupling is the size of eQVzz/h, for the isotope's tabulated quadrupole moment Q (Stone, IAEA, INDC(NDS)-0833, 2021). A site's number counts its element's sites in the structure's order.", "The gradients are those of the magnetic state, whose order, uneven filling of the orbitals or slight distortion can give a site a gradient or an asymmetry that the structure's symmetry forbids. Where it makes a site's atoms differ, the largest is given. An NQR line leaves out the hyperfine field of that order, which would split it.", "The remaining notes are on the crystal's structure and ground state.", "r²SCAN puts the magnetic metals Cr, Fe and Co too low in energy beside many of their compounds, so one that has been made can seem unstable, most of all where that element is among its competing phases.", "r²SCAN can give a metal moments that are too large, or that the real one lacks, and can choose the wrong order."], "caution": "Some of these results are doubtful; see the notes after them.", "structure": {"cell": {"a": 4.085, "b": 5.723, "c": 12.252}, "sites": [["Co", "2a", 0, 0, 0], ["Ni", "2d", 0.5, 0, 0.5], ["Ni", "4i", 0, 0, 0.3312], ["Ni", "4j", 0.5, 0, 0.1651], ["Ga", "4h", 0, 0.2479, 0.5], ["Ga", "8l", 0, 0.2509, 0.1666]], "relaxed_in": "r²SCAN", "starting_structure": "a calculated one from the Alexandria database"}, "values": {"sites": {"Co": {"Vzz_1e21_V_per_m2": 0.5, "asymmetry": 0.37, "isotope": "59Co", "quadrupole_coupling_size_MHz": 5.08, "highest_NQR_line_MHz": 1.07}, "Ni1": {"Vzz_1e21_V_per_m2": 0.51, "asymmetry": 0.53, "isotope": "61Ni", "quadrupole_coupling_size_MHz": 2.01, "highest_NQR_line_MHz": 1.05}, "Ni2": {"Vzz_1e21_V_per_m2": -0.13, "asymmetry": 0.72, "isotope": "61Ni", "quadrupole_coupling_size_MHz": 0.492, "highest_NQR_line_MHz": 0.266}, "Ni3": {"Vzz_1e21_V_per_m2": -0.52, "asymmetry": 0.62, "isotope": "61Ni", "quadrupole_coupling_size_MHz": 2.04, "highest_NQR_line_MHz": 1.08}, "Ga1": {"Vzz_1e21_V_per_m2": -0.6, "asymmetry": 0.16, "Vzz_axis": "along a", "isotope": "69Ga", "quadrupole_coupling_size_MHz": 2.49, "highest_NQR_line_MHz": 1.25}, "Ga2": {"Vzz_1e21_V_per_m2": -0.37, "asymmetry": 0.5, "Vzz_axis": "along its bonds to Co and Ni", "isotope": "69Ga", "quadrupole_coupling_size_MHz": 1.51, "highest_NQR_line_MHz": 0.788}}}, "ground_state": {"method": "r²SCAN", "program": "our DFT code", "energy_above_hull_meV_per_atom": 47, "magnetic_order": "antiferromagnetic"}, "notes_on_the_results": {"notes": ["At Ga2, a coarser mesh of k-points changes the gradient by 9%.", "By Löwdin's projections, Ga1's p orbital along the axis of Vzz holds 0.83 electrons, and the two across it 0.82 each on average; Ga2's p orbital along the axis of Vzz holds 0.83 electrons, and the two across it 0.82 each on average. These counts move charge from anions to cations, so they compare only between sites with like neighbours, and to about 0.03 electron. In our tests an imbalance of under 0.2 electron followed the gradient poorly.", "The gradient at Ni1, Ni2 and Ni3 is less sure than the known error says. In our repeats of gradients over 0.3 × 10²¹ V/m² that passed our other checks, our DFT code's and VASP's sizes differed by over a quarter at 17 of 48 sites of Ni and 12 of 44 of Ir, against 4% of all others.", "At Co, Ni1, Ni2 and Ni3, a coarser mesh of k-points may change the gradient by up to a quarter, or by 0.04 × 10²¹ V/m² where it is small.", "The remaining notes are on the crystal's structure and ground state.", "The crystal's relaxation began in space group C2/m with 12 atoms in the primitive cell, and ended within 0.03 Å of the higher symmetry of space group Immm."]}, "run_times": {"this_property": ["Our DFT code, r²SCAN single point with electric field gradients, 2 runs (24 atoms, spin-polarised): 5.4 min (288 k-points) and 11 min (648 k-points) on 16 vCPUs (Intel Xeon).", "Our DFT code, r²SCAN single point (24 atoms, 288 k-points, spin-polarised): 5.9 min on 16 vCPUs (Intel Xeon).", "Together these used 5.9 vCPU-hours."]}}